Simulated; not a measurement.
{"formula": "C5H4Br2CuN", "space_group": "P2_1/c", "property": "relaxed structure and formation energy", "method": {"name": "r²SCAN+rVV10", "program": "dft", "known_error": "On molecular and organic crystals with hydrogen in our tests, none with a Hubbard U, it put 14 formation energies 0.1 eV per atom below their measured enthalpies, and made volumes 5% too small, on average. Its competing phases and elements may have used any of our builds. Put on one zero, their energies agreed within 0.13 meV per atom in nine of ten, but about one magnetic run in fifty ended in another state."}, "notes": ["The hull is built from a list of measured and predicted phases of these elements, in the same method. Most of those were relaxed by a learned potential and then loosely by DFT, which in a few left the potential's cell as it was.", "In our tests the cohesive energies of 22 transition metals missed by 0.4 eV per atom on average, and a compound carries its elements' errors in proportion.", "The formation energy leaves out zero-point energy, which matters with so much hydrogen.", "An organic compound can lie far above the hull and still keep, since its bonds change only over high barriers.", "The groups are judged by their atoms' distances, and leave out bonds to metals.", "A label such as H1 counts that element's sites, in the structure's order.", "The formation energy is relative to N₂ molecules, H₂ molecules, fcc Cu, graphite and solid Br₂.", "Our list of phases has no other structure of this formula, so none was compared.", "r²SCAN binds monovalent Cu in halides too weakly against divalent Cu and the metal, by 0.3 to 0.5 eV for each Cu atom in our tests against measurement. So it makes the real CuCl, CuBr and CuI unstable, and halides with less Cu too stable.", "r²SCAN+rVV10 puts Cu's and Ag's filled d levels too high, so such a compound's gap is typically 0.6 to 1.1 eV too narrow, and can close."], "values": {"formation_energy_eV_per_atom": -0.043, "energy_above_hull_meV_per_atom": 288, "cohesive_energy_eV_per_atom": 4.64, "band_gap_eV": 1.68, "gap_is_direct": false, "least_direct_gap_eV": 1.92, "density_g_per_cm3": 2.93, "volume_Å3_per_atom": 13.15, "magnetic_order": "none", "covalent_groups_of_non_metals_per_formula_unit": {"C5H4BrN": 1}, "dimensions_of_bonding": 1, "is_polar": false, "nearest_neighbours_Å": {"H–C": 1.08, "N–C": 1.34, "C–C": 1.38, "C–Br": 1.9, "N–Cu": 1.99, "Cu–Br": 2.46}, "neighbours": {"N": "2 C at 1.34 Å (118° apart) and 1 Cu at 1.99 Å", "H1, H2, H3 and H4": "1 C at 1.08 Å", "Cu": "1 N at 1.99 Å, 3 Br (1 at 2.46, 1 at 2.48 and 1 at 2.53 Å) and 2 Cu at 2.66 Å [CuNBr₃ tetrahedron, angles 100 to 117°]", "C1 and C3": "1 H at 1.08 Å, 1 N at 1.34 Å and 1 C at 1.38 to 1.39 Å (N–C–C 122 to 123°)", "C2": "2 C at 1.39 Å (121° apart) and 1 Br at 1.90 Å", "C4 and C5": "1 H at 1.08 Å and 2 C at 1.38 to 1.39 Å (C–C–C 117 to 119°)", "Br1": "3 Cu (1 at 2.46, 1 at 2.48 and 1 at 2.53 Å)", "Br2": "1 C at 1.90 Å"}, "lowest_mixture_of_other_formulas": [{"formula": "NH4Br", "space_group": "P-43m", "share_of_atoms": 0.462, "formation_energy_eV_per_atom": -0.6, "structure_is_from": "the Materials Project"}, {"formula": "C", "share_of_atoms": 0.385}, {"formula": "Cu3Br4", "space_group": "P-43m", "share_of_atoms": 0.135, "formation_energy_eV_per_atom": -0.405, "structure_is_from": "OQMD"}, {"formula": "Cu", "share_of_atoms": 0.019}], "energy_above_that_mixture_meV_per_atom": 288}, "measured": ["Measured at 298 K: a = 8.720 Å, b = 3.933 Å, c = 21.306 Å and β = 103.12° (Liu et al., Journal of Materials Chemistry C, 2018; COD 7237534). The relaxed volume is 3.9% smaller. In the measured cell, the relaxed fractional coordinates put every atom but H within 0.17 Å of its measured place, and every H within 0.28 Å. A measured place of H is often rough, above all where it was found with X-rays, which hardly see H and put it too near the atom that it is bonded to.", "Measured: volume 13.69 Å³/atom (298 K, diffraction)."], "structure": {"cell": {"a": 8.715, "b": 3.814, "c": 21.041, "beta": 102.14}, "sites": [["N", "4e", 0.1955, 0.0575, 0.1611], ["H", "4e", 0.0444, 0.6601, 0.5816], ["H", "4e", 0.3626, 0.2669, 0.2353], ["H", "4e", 0.4156, 0.685, 0.3219], ["H", "4e", 0.47, 0.0922, 0.9316], ["Cu", "4e", 0.0253, 0.1307, 0.2095], ["C", "4e", 0.1651, 0.5871, 0.6016], ["C", "4e", 0.2827, 0.6418, 0.5674], ["C", "4e", 0.344, 0.1512, 0.1872], ["C", "4e", 0.4365, 0.5493, 0.5942], ["C", "4e", 0.4664, 0.1025, 0.1556], ["Br", "4e", 0.1563, 0.1186, 0.3263], ["Br", "4e", 0.2296, 0.6656, 0.9826]], "relaxed_in": "r²SCAN+rVV10", "before_relaxation": {"source": "a measured one from the Crystallography Open Database", "space_group": "P2_1/c", "cell": {"a": 8.72, "b": 3.933, "c": 21.306, "beta": 103.12}, "sites": [["N", "4e", 0.1967, 0.0392, 0.1566], ["H", "4e", 0.0664, 0.661, 0.579], ["H", "4e", 0.3642, 0.2329, 0.2239], ["H", "4e", 0.4329, 0.6465, 0.3262], ["H", "4e", 0.4817, 0.095, 0.9269], ["Cu", "4e", 0.0221, 0.1057, 0.203], ["C", "4e", 0.169, 0.5979, 0.5985], ["C", "4e", 0.2855, 0.6509, 0.5658], ["C", "4e", 0.3434, 0.1315, 0.1834], ["C", "4e", 0.437, 0.56, 0.5941], ["C", "4e", 0.4654, 0.0823, 0.1534], ["Br", "4e", 0.1521, 0.096, 0.3226], ["Br", "4e", 0.2336, 0.6657, 0.9822]]}}, "notes_on_the_results": {"notes": ["DFT reaches this structure both by itself and after a learned potential has taken the relaxation's first steps. No distortion of lower symmetry was looked for, except any that an order of spins or orbitals brings, so the crystal may be unstable against one.", "Through its 1 N and 3 Br, Cu shares edges with 2 Cu, and corners with 2 Cu (Cu–Br–Cu 100°). That count leaves out C.", "The strongest bonds, judged by their lengths, form chains, and the shortest contact between those is H–H at 2.39 Å. Between atoms other than H it is Br–Br at 3.39 Å.", "The relaxed crystal is itself among the listed phases, and the Materials Project or the COD lists a sample in its space group.", "No moments survive from a start with parallel spins.", "The band gap is indirect, from Γ to the zone-boundary point k = (0, 0.5, 0). The least direct gap lies at Γ. Here k is in the reciprocal axes of the conventional cell."]}, "run_times": {"relaxation_and_ground_state": ["The learned potential PET-MAD, first guess at the structure, which DFT may not use (52 atoms): 36 s on 4 vCPUs (Intel Xeon).", "r²SCAN+rVV10 single point, 2 runs (52 atoms, 18 k-points, spin-polarised): 17 s each on 16 vCPUs (AMD EPYC).", "r²SCAN+rVV10 relaxation, 3 runs (52 atoms): from 22 s (15 k-points, 10 steps) to 32 s (18 k-points, 10 steps) on 16 vCPUs (AMD EPYC), summing to 78 s.", "r²SCAN+rVV10 single point with band energies, 3 runs (52 atoms, 18 k-points): from 13 s (bands at 10 k-points) to 26 s (bands at 66 k-points) on 16 vCPUs (AMD EPYC), summing to 55 s.", "Together these used 47 vCPU-minutes."]}}